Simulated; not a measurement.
{"material": "amorphous Si₆₁P₂₅Al₁₄ oxide", "nominal_atomic_percent": {"Al": 4.58, "O": 67.27, "P": 8.18, "Si": 19.97}, "how_its_cells_were_made": "The learned potential PET-MAD-S 1.6 cooled 6 melts of about 100 atoms (starting temperature 4100 to 4500 K) at 90 to 99 K/ps, with its pressure corrected to DFT's, to 45% of their starting temperature, and then to 300 K in a few ps. VASP, in r²SCAN+rVV10 without spin, then relaxed each glass's atoms and volume at 0 K. Springs kept the hot anions from pairing. So fast a quench leaves more disorder than a real glass has, and the composition may really crystallise or unmix.", "cell": "Number 4 of 6. One cell's values scatter about the glass's.", "atoms_in_the_cell": {"Al": 6, "O": 69, "P": 8, "Si": 20}, "structure": {"method": "A learned potential's quench, last relaxed in r²SCAN+rVV10 by our DFT code.", "cubic_cell_side_angstrom": 11.579, "positions_angstrom": {"Al": [[1.53, 7.03, 6.97], [7.85, 1.74, 7.71], [11.18, 5.92, 1.52], [6.03, 4.82, 6.92], [9.29, 1.54, 2.12], [10.6, 7.98, 8.79]], "O": [[4.22, 2.09, 11.3], [11.17, 8.99, 10.03], [7.52, 4.17, 2.61], [4.43, 7.23, 4.29], [9.72, 4.94, 1.73], [2.91, 1.34, 2.98], [5.35, 2.56, 3.34], [3.98, 8.79, 11.43], [4.94, 0.56, 1.62], [5.68, 8.92, 2.65], [4.95, 0.22, 4.3], [8.68, 2.74, 0.94], [5.45, 5.57, 11.36], [7.93, 1.01, 6.15], [5.44, 3.64, 9.8], [2.47, 6.72, 11.47], [4.5, 4.21, 7.6], [4.21, 10.36, 6.53], [1.2, 4.73, 10.33], [10.07, 2.32, 5.21], [9.28, 2.68, 7.96], [6.56, 3.08, 7.65], [6.89, 6.91, 3.49], [1.78, 10.35, 7.73], [4.08, 11.28, 11.0], [0.57, 11.51, 3.65], [7.83, 4.94, 0.17], [6.88, 6.06, 7.72], [3.33, 4.28, 0.12], [9.92, 4.97, 6.55], [5.79, 3.4, 0.95], [7.0, 7.18, 0.99], [8.31, 1.29, 3.52], [7.63, 9.61, 1.3], [0.64, 6.22, 5.78], [10.78, 10.68, 7.82], [9.87, 7.0, 4.95], [1.01, 2.41, 4.51], [3.17, 8.03, 2.14], [9.33, 11.55, 1.41], [5.08, 5.14, 2.84], [3.84, 9.49, 8.97], [10.12, 9.37, 0.76], [4.49, 1.7, 8.41], [5.93, 5.15, 5.26], [11.31, 6.42, 9.11], [10.86, 9.36, 3.74], [11.46, 4.06, 8.43], [6.38, 0.7, 11.24], [0.49, 10.13, 5.69], [11.17, 7.08, 2.77], [7.36, 6.77, 10.19], [6.12, 9.98, 10.09], [10.74, 2.33, 2.67], [2.87, 8.09, 6.91], [9.95, 11.33, 4.94], [1.04, 4.98, 1.35], [2.54, 0.3, 5.29], [1.86, 5.73, 8.15], [8.53, 10.67, 10.83], [8.97, 5.06, 8.97], [7.46, 0.52, 8.88], [1.26, 8.93, 0.51], [3.51, 9.69, 4.07], [11.0, 6.97, 0.14], [8.7, 8.32, 2.96], [0.23, 8.39, 7.44], [8.97, 7.67, 8.37], [10.99, 4.55, 4.21]], "P": [[11.2, 10.62, 4.49], [6.84, 6.15, 11.48], [8.88, 10.27, 0.73], [5.1, 3.02, 8.38], [4.9, 0.82, 0.09], [0.35, 9.98, 7.28], [0.69, 5.25, 9.0], [8.49, 4.18, 1.39]], "Si": [[5.88, 3.81, 2.49], [7.15, 11.25, 10.15], [4.8, 3.8, 11.3], [11.33, 8.52, 11.54], [2.02, 5.19, 0.12], [1.76, 1.06, 4.1], [5.61, 6.13, 4.05], [4.23, 8.47, 3.27], [7.15, 8.16, 2.39], [8.07, 6.39, 8.71], [11.08, 2.94, 4.1], [8.95, 1.16, 4.97], [2.69, 8.15, 0.61], [4.54, 1.2, 3.08], [4.53, 9.83, 10.35], [9.85, 4.14, 7.95], [10.77, 5.69, 5.37], [3.84, 10.91, 5.07], [10.08, 7.86, 3.59], [3.22, 9.52, 7.5]]}}, "density": {"method": "The volume that VASP's r²SCAN+rVV10 gave after the learned potential's quench.", "known_error": "It was 4% from the measured density (root mean square) in 45 oxide glasses and dense films.", "g_per_cm3": 2.22}, "thermal_conductivity": {"method": "Calculated by the harmonic theory of Allen and Feldman, in r²SCAN+rVV10 without spin, by our plane-wave PAW DFT code. That relaxed the cell's atoms again at its volume, to 0.003 eV/Å, and found its force constants by perturbation theory, at 500 eV and Γ. They were interpolated to 4×4×4 wavevectors, with the long-ranged forces of the Born charges. A mode's diffusivity sums its couplings to the others by the heat flux, and we gave that sum's delta function a Gaussian's standard deviation of 1.5 meV, which is four spacings of the lower half of the modes. The modes have Bose–Einstein statistics, and the structure is frozen at every temperature. Anharmonicity, the long free paths of sound waves, any electrons' heat and a film's interfaces are left out.", "known_error": "It usually reads low, and it failed its check on films. For about 55 bulk oxide glasses at room temperature, it gave a median 0.8 of the measured value, and 0.65 to 1.1 for eight in ten. About a quarter of those were measured as diffusivities, which we multiplied by our own heat capacities. For 19 oxide and nitride films the median was 0.8 too, but that range was 0.5 to 1.6, and it predicted the changes between one laboratory's films no better than assuming none. In–Zn and In–Ga–Zn oxides read 0.45 to 0.75, and no oxide of Hf or Zr could be checked. Other temperatures are nearly unchecked, and the cold values can be much lower still, as Si₃N₄'s was at 100 K.", "at_300_k_w_per_m_k": 0.847, "along_x_y_and_z_at_300_k_w_per_m_k": [0.781, 0.909, 0.851], "by_temperature_w_per_m_k": {"100 K": 0.426, "150 K": 0.587, "200 K": 0.7, "250 K": 0.784, "300 K": 0.847, "400 K": 0.935, "500 K": 0.992, "600 K": 1.03}}, "dielectric_response": {"method": "Perturbation theory in r²SCAN+rVV10 by our DFT code, on a shifted 2×2×2 mesh, with the ions' part from the harmonic modes at Γ. One soft mode can dominate that part in a cell.", "known_error": "These weren't themselves checked against measurements. In 356 oxide cells both constants were a median 2% above those of a method in VASP, whose static constant erred by about 25% against measured oxides. That one was 1.6 to 1.8 times too high for five of nine films with much La or Zr, and only 0.4 to 0.6 of the four highest measured constants, those of Nb₂O₅, SrTa₂O₆, LaLuO₃ and a bismuth borate.", "electronic_dielectric_constant": 2.14, "static_dielectric_constant": 4.06, "mean_born_charges_e": {"Al": 2.64, "O": -1.56, "P": 3.43, "Si": 3.23}}, "run_times": ["r²SCAN+rVV10 relaxation, perturbation theory with a field and Allen–Feldman sums in our DFT code (103 atoms): 552 s on 16 vCPUs (AMD EPYC)."]}